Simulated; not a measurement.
{"material": "Fm-3m NiSi₂(110) on Pa-3 CoS₂(100)", "family": "joints between two conductors", "design": {"substrate": "CoS2", "film": "NiSi2", "fit": 1}, "method": "One abrupt interface between two stoichiometric slabs in vacuum, at 0 K, with the film strained to the substrate. Indices are on the axes of each space group's standard setting. Each crystal was relaxed beforehand in r²SCAN+rVV10 in VASP. The learned potential PET-MAD ranked its faces and endings, and with D3 chose the arrangement, and but for magnetic metals and some other magnets set the film's thinning and inner displacements and each slab's far face, which DFT holds as they are. r²SCAN+rVV10 in our DFT code (PAW, 480 eV, dipole correction) relaxed up to 6 Å on each side of the interface, and the same atoms of each slab alone, for up to three pairs of endings. The values are those of the pair with the highest work of separation less the cost of its two cuts, which is the potential's less what the bare slabs gain in DFT.", "check_against_measurements": {"summary": "The works were compared with published values for 30 pairs. The 6 pairs of solid elements, whose values rest on estimated surface energies, were 0.27 J/m² off (root mean square), but the 24 of a metal on a carbide, nitride or boride, mostly measured as liquid drops and then raised by 28% (the median by which the solid metals' calculated surface energies exceed their liquids' measured surface tensions), were 1.3 J/m² too high on average, and their differences hardly beat predicting none (1.15 against 1.26 J/m²). The work functions of 41 faces, nearly all of elements, were 0.31 eV off, and 0.11 eV too low on average. Works between other compounds, and the distance, are unchecked. About a fifth of the library was added after this comparison: most of its magnets, ordered alloys and semimetals, every crystal of over 24 atoms, and those with Pr, Nd or a noble gas.", "properties": {"work of separation": {"bar": "missed, with an error in a change of 1.18 J/m², against a bar of 0.45 and 1.44 for predicting no change", "least_change_taken_as_resolved": "1.45 J/m²"}, "contact potential": {"bar": "missed, with an error in a change of 0.41 eV, against a bar of 0.30 and 0.82 for predicting no change", "least_change_taken_as_resolved": "0.45 eV"}}}, "warnings": ["r²SCAN often makes a magnetic metal's moments too large, as it may CoS₂'s.", "Nothing tests how far the two crystals would react in time, or whether this interface could be grown. Other faces, endings or oxygen contents can give very different values."], "substrate": {"formula": "CoS2", "space_group": "Pa-3", "lattice_lengths_A": [5.504, 5.504, 5.504], "face": "(100)", "cells_in_the_ending": 1, "outer_planes_before_relaxing": "S₂, Co₂ at 0.6 Å, S₂ at 1.2 Å, S₂ at 2.8 Å", "on_the_relaxed_bare_face": "each element's outermost atom lies at a depth of 0.0 Å for S and 0.7 Å for Co", "bare_work_function_eV": 4.79}, "film": {"formula": "NiSi2", "space_group": "Fm-3m", "lattice_lengths_A": [5.375, 5.375, 5.375], "face": "(110)", "cells_in_the_ending": 1, "outer_planes_before_relaxing": "NiSi₂, NiSi₂ at 1.9 Å", "on_the_relaxed_bare_face": "each element's outermost atom lies at a depth of 0.0 Å for Si and 0.1 Å for Ni", "note": "The lattice lengths are the unstrained crystal's, and the bare levels the strained film's.", "bare_work_function_eV": 4.66}, "fit": "3 cells of NiSi₂(110) on 2 of CoS₂(100), with [001] along [010], in 60.6 Å² and 123 atoms; the film is strained by +2.4% and −3.4% in the plane and +0.4% along its normal", "values": {"work_of_separation_J_per_m2": 0.78, "shortest_distance_across_A": 2.21, "contact_potential_eV": -0.13}, "standard_errors": {}, "definitions": {"work_of_separation_J_per_m2": "The energy to part the interface into two relaxed slabs, with the film still strained.", "shortest_distance_across_A": "The shortest distance between an atom of the substrate and one of the film.", "contact_potential_eV": "The film's work function less the substrate's, on the bare faces that join."}, "search": ["the learned potential PET-MAD, with D3's dispersion, relaxed 32 placings, and has a work of separation of 0.76 J/m² for this one", "CoS₂ ends, before relaxing and in one cell of its face, in S₂, Co₂ at 0.6 Å, S₂ at 1.2 Å, S₂ at 2.8 Å", "NiSi₂ ends, before relaxing and in one cell of its face, in NiSi₂, NiSi₂ at 1.9 Å", "the potential has no spin, and was given Ni in place of Co", "in the search, magnetic CoS₂ kept its bulk's structure throughout"], "other_endings": [], "bonding": "shortest distance across 2.21 Å (Si–S, the film's atom first); contacts within 1.17 times their covalent radii and 0.7 Å of both atoms' shortest: Si–S 5.0 per nm² at 2.21–2.28 Å, Si–Co 5.0 per nm² at 2.40–2.73 Å", "magnetism": ["bulk CoS₂ is ferromagnetic, with 1.0 µB on Co and 1.0 µB for each formula unit, which came lowest from 6 collinear starts in VASP's r²SCAN before it was relaxed, by 59 meV for each magnetic atom; longer and non-collinear orders weren't tried, and the real crystal's may differ", "in our DFT code's spheres, which differ from VASP's, its magnetic atoms nearest the interface have 0.8 to 1.3 µB on Co, against 1.0 µB on Co at the bare face; inside the slab they have 1.0 µB on Co", "with spins started as in the bulk, the joined cell has 20.0 µB, and its parts 20.0"], "moments_of_the_structures_atoms_bohr_magnetons": [-0.04, -0.04, 1.11, 1.11, -0.04, -0.04, 0.01, 0.01, 0.96, 0.97, -0.02, -0.02, -0.01, -0.01, 1.02, 1.03, -0.01, -0.01, -0.01, -0.01, 1.15, 1.06, -0.0, 0.0, 0.02, -0.01, 0.85, 0.79, -0.03, -0.0, -0.05, -0.05, 1.11, 1.12, -0.04, -0.04, 0.01, 0.01, 0.97, 0.96, -0.02, -0.02, -0.01, -0.01, 1.04, 1.02, -0.01, -0.01, -0.01, -0.02, 1.01, 1.09, 0.01, 0.0, -0.02, 0.0, 1.28, 1.22, 0.0, -0.02, 0.0, 0.0, 0.0, 0.0, 0.0, 0.0, 0.0, 0.0, 0.0, 0.01, 0.0, 0.0, 0.01, -0.0, 0.0, 0.02, 0.0, -0.0, -0.02, -0.01, 0.0, -0.0, 0.0, 0.0, 0.0, 0.0, 0.0, 0.0, 0.0, 0.0, 0.01, -0.0, 0.0, 0.0, 0.0, -0.0, 0.0, -0.01, 0.01, -0.01, 0.0, 0.01, -0.0, 0.0, 0.0, 0.0, 0.0, 0.0, -0.0, 0.0, 0.0, 0.01, 0.0, -0.0, -0.0, 0.0, -0.0, 0.01, 0.0, -0.01, -0.03, 0.0, -0.03], "structure": {"cell_A": [[5.504, 0.0, 0.0], [0.0, 11.009, 0.0], [0.0, 0.0, 40.32]], "symbols": "S S Co Co S S S S Co Co S S S S Co Co S S S S Co Co S S S S Co Co S S S S Co Co S S S S Co Co S S S S Co Co S S S S Co Co S S S S Co Co S S Ni Si Si Ni Si Si Ni Si Si Ni Si Si Ni Si Si Ni Si Si Ni Si Si Ni Si Si Ni Si Si Ni Si Si Ni Si Si Ni Si Si Ni Si Si Ni Si Si Ni Si Si Ni Si Si Ni Si Si Ni Si Si Ni Si Si Ni Si Si Ni Si Si", "substrate_atoms": 60, "positions_from_the_learned_potential_A": [[3.36, 4.9, 7.37], [4.9, 2.15, 7.37], [0.0, 0.0, 7.97], [2.75, 2.75, 7.97], [2.15, 0.6, 8.57], [0.6, 3.36, 8.57], [3.36, 3.36, 10.12], [4.9, 0.6, 10.12], [0.0, 2.75, 10.72], [2.75, 0.0, 10.72], [2.15, 2.15, 11.32], [0.6, 4.9, 11.32], [3.36, 4.9, 12.87], [4.9, 2.15, 12.87], [0.0, 0.0, 13.47], [2.75, 2.75, 13.47], [2.15, 0.6, 14.08], [0.6, 3.36, 14.08], [3.36, 3.36, 15.62], [4.9, 0.6, 15.62], [0.0, 2.75, 16.23], [2.75, 0.0, 16.23], [2.15, 2.15, 16.83], [0.6, 4.9, 16.83], [3.36, 4.9, 18.37], [4.9, 2.15, 18.37], [0.0, 0.0, 18.98], [2.75, 2.75, 18.98], [2.15, 0.6, 19.58], [0.6, 3.36, 19.58], [3.36, 10.41, 7.37], [4.9, 7.65, 7.37], [0.0, 5.5, 7.97], [2.75, 8.26, 7.97], [2.15, 6.11, 8.57], [0.6, 8.86, 8.57], [3.36, 8.86, 10.12], [4.9, 6.11, 10.12], [0.0, 8.26, 10.72], [2.75, 5.5, 10.72], [2.15, 7.65, 11.32], [0.6, 10.41, 11.32], [3.36, 10.41, 12.87], [4.9, 7.65, 12.87], [0.0, 5.5, 13.47], [2.75, 8.26, 13.47], [2.15, 6.11, 14.08], [0.6, 8.86, 14.08], [3.36, 8.86, 15.62], [4.9, 6.11, 15.62], [0.0, 8.26, 16.23], [2.75, 5.5, 16.23], [2.15, 7.65, 16.83], [0.6, 10.41, 16.83], [3.36, 10.41, 18.37], [4.9, 7.65, 18.37], [0.0, 5.5, 18.98], [2.75, 8.26, 18.98], [2.15, 6.11, 19.58], [0.6, 8.86, 19.58], [4.23, 4.6, 32.84], [0.23, 6.43, 32.95], [2.73, 6.43, 32.95], [1.48, 6.43, 30.9], [2.88, 4.59, 31.05], [0.08, 4.59, 31.05], [4.24, 4.59, 29.1], [0.12, 6.42, 29.1], [2.85, 6.42, 29.1], [1.49, 6.42, 27.21], [2.89, 4.59, 27.22], [0.08, 4.59, 27.22], [4.24, 4.58, 25.32], [0.14, 6.43, 25.32], [2.83, 6.43, 25.31], [1.48, 6.45, 23.43], [2.84, 4.58, 23.45], [0.15, 4.6, 23.45], [4.25, 4.61, 21.77], [0.01, 6.45, 21.48], [2.92, 6.43, 21.63], [4.23, 8.27, 32.84], [0.23, 10.1, 32.95], [2.73, 10.1, 32.95], [1.48, 10.1, 30.9], [2.88, 8.26, 31.05], [0.08, 8.26, 31.05], [4.24, 8.26, 29.1], [0.12, 10.09, 29.1], [2.85, 10.09, 29.1], [1.49, 10.09, 27.21], [2.89, 8.26, 27.22], [0.08, 8.26, 27.22], [4.24, 8.25, 25.34], [0.12, 10.09, 25.34], [2.84, 10.1, 25.34], [1.47, 10.09, 23.5], [2.86, 8.29, 23.46], [0.05, 8.27, 23.39], [4.13, 8.32, 21.64], [0.15, 10.09, 21.52], [2.74, 10.11, 21.49], [4.23, 0.93, 32.84], [0.23, 2.76, 32.95], [2.73, 2.76, 32.95], [1.48, 2.76, 30.9], [2.88, 0.92, 31.05], [0.08, 0.92, 31.05], [4.24, 0.92, 29.1], [0.12, 2.75, 29.1], [2.85, 2.75, 29.1], [1.49, 2.75, 27.21], [2.89, 0.92, 27.22], [0.08, 0.92, 27.22], [4.23, 0.92, 25.34], [0.15, 2.75, 25.3], [2.84, 2.75, 25.31], [1.51, 2.73, 23.4], [2.9, 0.9, 23.39], [0.1, 0.9, 23.47], [4.32, 0.85, 21.66], [0.03, 2.73, 21.64], [2.99, 2.78, 21.44]], "relaxed_positions_A": [[3.36, 4.9, 7.37], [4.9, 2.15, 7.37], [0.0, 0.0, 7.97], [2.75, 2.75, 7.97], [2.15, 0.6, 8.57], [0.6, 3.36, 8.57], [3.36, 3.36, 10.12], [4.9, 0.6, 10.12], [0.0, 2.75, 10.72], [2.75, 0.0, 10.72], [2.15, 2.15, 11.32], [0.6, 4.9, 11.32], [3.36, 4.9, 12.87], [4.9, 2.15, 12.87], [0.0, 0.0, 13.47], [2.75, 2.75, 13.47], [2.15, 0.6, 14.08], [0.6, 3.36, 14.08], [3.35, 3.37, 15.65], [4.9, 0.61, 15.61], [-0.01, 2.75, 16.26], [2.76, -0.0, 16.23], [2.14, 2.14, 16.84], [0.62, 4.9, 16.86], [3.41, 4.85, 18.49], [4.84, 2.1, 18.45], [0.0, 0.03, 18.95], [2.69, 2.71, 19.05], [2.06, 0.63, 19.53], [0.68, 3.39, 19.57], [3.36, 10.41, 7.37], [4.9, 7.65, 7.37], [0.0, 5.5, 7.97], [2.75, 8.26, 7.97], [2.15, 6.11, 8.57], [0.6, 8.86, 8.57], [3.36, 8.86, 10.12], [4.9, 6.11, 10.12], [0.0, 8.26, 10.72], [2.75, 5.5, 10.72], [2.15, 7.65, 11.32], [0.6, 10.41, 11.32], [3.36, 10.41, 12.87], [4.9, 7.65, 12.87], [0.0, 5.5, 13.47], [2.75, 8.26, 13.47], [2.15, 6.11, 14.08], [0.6, 8.86, 14.08], [3.36, 8.86, 15.62], [4.9, 6.11, 15.66], [-0.01, 8.25, 16.24], [2.76, 5.5, 16.27], [2.14, 7.65, 16.83], [0.6, 10.4, 16.8], [3.39, 10.41, 18.37], [4.86, 7.65, 18.42], [0.01, 5.51, 19.12], [2.77, 8.32, 18.99], [2.09, 6.21, 19.56], [0.69, 8.99, 19.55], [4.23, 4.6, 32.82], [0.23, 6.43, 32.92], [2.73, 6.43, 32.93], [1.48, 6.43, 30.87], [2.88, 4.59, 31.02], [0.08, 4.59, 31.03], [4.24, 4.59, 29.07], [0.12, 6.42, 29.07], [2.85, 6.42, 29.07], [1.49, 6.42, 27.19], [2.89, 4.59, 27.19], [0.08, 4.59, 27.19], [4.24, 4.58, 25.29], [0.13, 6.42, 25.3], [2.84, 6.42, 25.28], [1.47, 6.44, 23.41], [2.84, 4.58, 23.4], [0.15, 4.6, 23.41], [4.26, 4.61, 21.71], [0.0, 6.45, 21.49], [2.9, 6.42, 21.6], [4.23, 8.27, 32.82], [0.23, 10.1, 32.92], [2.73, 10.1, 32.93], [1.48, 10.1, 30.87], [2.88, 8.26, 31.02], [0.08, 8.26, 31.03], [4.24, 8.26, 29.07], [0.12, 10.09, 29.07], [2.85, 10.09, 29.07], [1.49, 10.09, 27.19], [2.89, 8.26, 27.19], [0.08, 8.26, 27.19], [4.25, 8.26, 25.32], [0.13, 10.09, 25.3], [2.84, 10.09, 25.3], [1.48, 10.08, 23.43], [2.86, 8.29, 23.45], [0.05, 8.26, 23.37], [4.14, 8.29, 21.64], [0.13, 10.05, 21.49], [2.8, 10.09, 21.45], [4.23, 0.93, 32.82], [0.23, 2.76, 32.92], [2.73, 2.76, 32.93], [1.48, 2.76, 30.87], [2.88, 0.92, 31.02], [0.08, 0.92, 31.03], [4.24, 0.92, 29.07], [0.12, 2.76, 29.07], [2.85, 2.76, 29.07], [1.49, 2.75, 27.19], [2.89, 0.92, 27.19], [0.08, 0.92, 27.19], [4.22, 0.92, 25.31], [0.15, 2.74, 25.27], [2.84, 2.75, 25.28], [1.53, 2.72, 23.35], [2.92, 0.88, 23.33], [0.12, 0.89, 23.45], [4.35, 0.84, 21.62], [0.05, 2.73, 21.61], [3.03, 2.75, 21.43]], "largest_force_eV_per_A": 0.052}, "run_times": ["structure search with the learned potential PET-MAD and D3 (123 atoms): 198 s on 16 vCPUs (AMD EPYC).", "r²SCAN+rVV10 relaxation of a slab in our DFT code, 3 runs (60 to 123 atoms): 76 to 2,527 s each on 16 vCPUs (Intel Xeon).", "r²SCAN+rVV10 single point of a slab in our DFT code (123 atoms): 237 s on 60 vCPUs (Intel Xeon).", "r²SCAN+rVV10 single point of a slab in our DFT code, 2 runs (60 to 63 atoms): 87 to 194 s each on 16 vCPUs (Intel Xeon)."]}